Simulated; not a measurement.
{"material": "amorphous Al₀.₉Si₀.₁O₁.₃₃N₀.₁₅ on 4H-SiC", "family": "amorphous insulators on GaN and silicon carbide", "design": {"channel": "4H-SiC", "host": "Al", "guest": "Si", "share": 0.1, "nitrogen": 0.1}, "what": "one cell of amorphous Al₀.₉Si₀.₁O₁.₃₃N₀.₁₅", "formula": "Al45N7O67Si5", "method": "Quenched from the melt with the learned potential PET-MAD, which also gave the vibrations, and relaxed with its cell in r²SCAN (our DFT code). The gap with vibrations is from one snapshot, so its difference from the gap at rest is noisy. A gap is at Γ. It passes over one filled level for every 20 anions, and up to as many empty ones that are spread over fewer than ten atoms. Our DFT code is version 0.2.0, and VASP is version 6.6.1, in our patched build r10. PET-MAD gives forces in two ways, as the gradient of its energy and by a quicker direct prediction, which needn't agree with it. This cell was quenched with the gradient, and the glasses in the method's own check against measurements with the direct forces. The optical permittivity is from r²SCAN in VASP.", "check_against_measurements": {"summary": "Barriers for holes were compared with 18 photoemission values from three groups, mostly of simple oxides on GaN. A change of insulator within one group's values was 0.63 eV off, against 1.03 eV for predicting no change, but among the metal oxides alone it was hardly better than predicting no change. Barriers for electrons failed the same check (1.6 eV off, no better than no change), and oxynitrides, the interface's own dipole and the other properties are unchecked.", "properties": {"barrier for holes": {"bar": "missed, with an error in a change of 0.63 eV, where 0.5 was allowed and predicting no change gives 1.03", "least_change_taken_as_resolved": "0.65 eV"}}, "failed": {"barrier for electrons": "an error in a change of 1.63 eV, against a bar of 0.50 and 1.60 for predicting no change"}}, "known_limit": "Against 12 measured cases on GaN and SiC, ten of this method's conduction edges were within about 0.8 eV, as often high as low. MgO's was about 3 eV too low, and that of an oxide of Al and Ti 1.5 eV too high. So a change in the barrier for electrons between insulators was no better than predicting none.", "caveats": ["By our own rule, a cell is partly crystallised if its cations' strongest Bragg peak is over half a perfect crystal's. Glassy ones have 0.15 to 0.4 of it, and some lie between.", "The hybrid's gaps of these glasses can miss those of real films by about 2 eV either way. Silica's is 9.9 eV against a measured 8.9 (Afanas'ev and Stesmans, 2000), and MgO's barriers on GaN are 2.3 eV for holes and 0.1 for electrons, against a measured 1.2 and 2.8 (Supardan and colleagues, 2019)."], "quench_ps": 13.8, "partly_crystallised": false, "density_g_cm3": 2.913, "optical_permittivity_zz": 2.8, "gap_ev": {"r2scan": 3.929, "hse06": 4.961, "dielectric_dependent_pbe0": 6.736, "dielectric_dependent_pbe0_with_vibrations": 6.615}, "cations": {"Al": {"anions_around": 4.333, "median_bond_angstrom": 1.819}, "Si": {"anions_around": 4.0, "median_bond_angstrom": 1.636}}, "largest_force_left_ev_angstrom": 0.042, "structure_from_learned_potential": {"lattice_angstrom": [[11.296, 0.0, 0.0], [0.0, 11.296, 0.0], [0.0, 0.0, 11.296]], "sites_fractional": [["O", 0.486, 0.1228, 0.6013], ["Si", 0.3596, 0.1956, 0.2742], ["N", 0.7466, 0.5853, 0.2761], ["Al", 0.8945, 0.0351, 0.4044], ["Al", 0.072, 0.409, 0.7316], ["Al", 0.6749, 0.1058, 0.291], ["Al", 0.5741, 0.3078, 0.1773], ["O", 0.2822, 0.8294, 0.9444], ["O", 0.3075, 0.8248, 0.2097], ["O", 0.1854, 0.9396, 0.4255], ["Al", 0.1841, 0.6963, 0.7119], ["Al", 0.9478, 0.1834, 0.8318], ["Al", 0.1277, 0.0584, 0.5242], ["Al", 0.883, 0.5106, 0.3107], ["O", 0.0385, 0.1413, 0.1862], ["O", 0.0012, 0.3328, 0.854], ["Al", 0.4909, 0.7977, 0.1899], ["O", 0.3221, 0.7804, 0.6938], ["Al", 0.8935, 0.5277, 0.5965], ["O", 0.9817, 0.934, 0.3114], ["O", 0.1279, 0.4638, 0.0591], ["Al", 0.1851, 0.1457, 0.1397], ["Al", 0.0496, 0.3448, 0.9997], ["Si", 0.7915, 0.2768, 0.9931], ["Al", 0.2548, 0.3922, 0.1252], ["Al", 0.3275, 0.9117, 0.0676], ["Al", 0.9285, 0.6625, 0.0863], ["Si", 0.5885, 0.011, 0.0272], ["O", 0.3612, 0.4491, 0.0236], ["O", 0.7885, 0.6489, 0.5617], ["O", 0.6336, 0.046, 0.4323], ["O", 0.5494, 0.7664, 0.8092], ["Al", 0.2343, 0.1298, 0.8928], ["O", 0.0468, 0.9871, 0.6351], ["O", 0.6378, 0.4652, 0.4519], ["O", 0.3648, 0.2135, 0.8212], ["O", 0.8869, 0.1581, 0.691], ["Al", 0.7269, 0.3307, 0.42], ["O", 0.0788, 0.1094, 0.8592], ["N", 0.8341, 0.1021, 0.2689], ["N", 0.4855, 0.9029, 0.0511], ["O", 0.9442, 0.9472, 0.0442], ["Al", 0.941, 0.0084, 0.1798], ["Al", 0.1536, 0.7448, 0.9335], ["Al", 0.0789, 0.8372, 0.3757], ["Al", 0.8324, 0.7831, 0.4825], ["O", 0.51, 0.6264, 0.6106], ["Al", 0.6507, 0.5655, 0.5785], ["O", 0.9635, 0.5283, 0.4499], ["O", 0.7673, 0.2037, 0.5047], ["O", 0.6876, 0.3041, 0.0811], ["O", 0.3808, 0.3307, 0.5975], ["O", 0.1816, 0.2541, 0.0164], ["O", 0.6403, 0.762, 0.1453], ["O", 0.5377, 0.8532, 0.568], ["Al", 0.2972, 0.5037, 0.8919], ["O", 0.4831, 0.9026, 0.3187], ["Al", 0.8693, 0.0002, 0.6676], ["Al", 0.7179, 0.3576, 0.7308], ["Al", 0.4174, 0.7473, 0.5709], ["O", 0.8499, 0.9387, 0.5225], ["O", 0.2977, 0.0644, 0.2632], ["O", 0.3401, 0.7688, 0.4373], ["O", 0.9961, 0.5434, 0.7076], ["O", 0.9814, 0.5577, 0.2028], ["O", 0.6193, 0.6083, 0.9345], ["Al", 0.6459, 0.1213, 0.5811], ["O", 0.2558, 0.134, 0.5494], ["O", 0.2405, 0.2736, 0.232], ["O", 0.0509, 0.3217, 0.6098], ["O", 0.2401, 0.0002, 0.7952], ["O", 0.1821, 0.6254, 0.5778], ["O", 0.4247, 0.4911, 0.7998], ["Al", 0.9239, 0.2471, 0.5663], ["O", 0.2122, 0.6243, 0.8542], ["O", 0.0849, 0.7031, 0.0645], ["O", 0.6278, 0.06, 0.1549], ["Al", 0.5071, 0.1375, 0.795], ["Al", 0.5442, 0.5999, 0.7841], ["O", 0.5289, 0.4541, 0.2044], ["O", 0.9103, 0.9472, 0.8075], ["Al", 0.3574, 0.353, 0.7432], ["O", 0.4777, 0.6545, 0.2904], ["O", 0.448, 0.6851, 0.0646], ["N", 0.831, 0.1492, 0.9368], ["O", 0.698, 0.9981, 0.6781], ["Si", 0.7447, 0.7332, 0.2428], ["Al", 0.0801, 0.963, 0.7846], ["Al", 0.08, 0.6294, 0.4676], ["O", 0.9144, 0.3175, 0.0818], ["Al", 0.5847, 0.8935, 0.7167], ["Al", 0.3117, 0.6761, 0.3113], ["Al", 0.5966, 0.8957, 0.425], ["Al", 0.3453, 0.89, 0.8065], ["O", 0.1429, 0.6947, 0.331], ["N", 0.6786, 0.5159, 0.7316], ["O", 0.8674, 0.5985, 0.965], ["Al", 0.3252, 0.9187, 0.3437], ["Al", 0.13, 0.5882, 0.1679], ["O", 0.8672, 0.7673, 0.1781], ["O", 0.5579, 0.1199, 0.9404], ["Al", 0.7508, 0.539, 0.8886], ["O", 0.2523, 0.0471, 0.0369], ["N", 0.7193, 0.8079, 0.3711], ["O", 0.6285, 0.2307, 0.7176], ["O", 0.998, 0.1363, 0.4662], ["O", 0.4719, 0.9787, 0.7804], ["Al", 0.8369, 0.986, 0.9421], ["Al", 0.4242, 0.5512, 0.1347], ["O", 0.0985, 0.8021, 0.7981], ["O", 0.862, 0.3532, 0.328], ["O", 0.4453, 0.2267, 0.167], ["Al", 0.597, 0.5452, 0.3126], ["O", 0.9886, 0.7588, 0.4768], ["O", 0.8209, 0.3851, 0.6013], ["Al", 0.5742, 0.7579, 0.9844], ["Al", 0.9114, 0.2383, 0.2256], ["Si", 0.3798, 0.2003, 0.5412], ["O", 0.7711, 0.3763, 0.8841], ["N", 0.2778, 0.5427, 0.2182], ["O", 0.4126, 0.2199, 0.4014], ["O", 0.6919, 0.9243, 0.9598], ["O", 0.6388, 0.26, 0.3119], ["O", 0.218, 0.4033, 0.796]]}, "structure_after_r2scan": {"lattice_angstrom": [[11.436, -0.002, 0.045], [-0.002, 11.268, 0.069], [0.045, 0.069, 11.168]], "sites_fractional": [["O", 0.4855, 0.1257, 0.6022], ["Si", 0.363, 0.193, 0.2706], ["N", 0.7441, 0.5846, 0.2767], ["Al", 0.8962, 0.0361, 0.4046], ["Al", 0.074, 0.4092, 0.7299], ["Al", 0.6778, 0.1067, 0.2891], ["Al", 0.5739, 0.308, 0.1747], ["O", 0.2822, 0.8303, 0.9443], ["O", 0.3092, 0.8236, 0.2109], ["O", 0.1854, 0.9398, 0.4241], ["Al", 0.1869, 0.6967, 0.7112], ["Al", 0.9491, 0.185, 0.8315], ["Al", 0.128, 0.0616, 0.5206], ["Al", 0.8806, 0.5122, 0.3133], ["O", 0.0409, 0.1433, 0.1874], ["O", 0.003, 0.3337, 0.8545], ["Al", 0.4901, 0.7968, 0.191], ["O", 0.3245, 0.7794, 0.6948], ["Al", 0.8915, 0.5281, 0.6], ["O", 0.9827, 0.9345, 0.3118], ["O", 0.1241, 0.4598, 0.0699], ["Al", 0.186, 0.1468, 0.137], ["Al", 0.0508, 0.3437, 0.0013], ["Si", 0.7941, 0.2763, 0.9944], ["Al", 0.2532, 0.3992, 0.1332], ["Al", 0.3295, 0.912, 0.067], ["Al", 0.9278, 0.6634, 0.085], ["Si", 0.5896, 0.0101, 0.0261], ["O", 0.3571, 0.4506, 0.0261], ["O", 0.7877, 0.6485, 0.5632], ["O", 0.6337, 0.0471, 0.4318], ["O", 0.5547, 0.764, 0.8101], ["Al", 0.23, 0.1303, 0.8901], ["O", 0.0465, 0.9882, 0.6308], ["O", 0.6373, 0.4626, 0.4539], ["O", 0.3627, 0.2126, 0.8189], ["O", 0.8868, 0.1572, 0.6914], ["Al", 0.7258, 0.33, 0.4184], ["O", 0.0765, 0.1074, 0.8561], ["N", 0.8358, 0.1026, 0.2673], ["N", 0.4861, 0.9026, 0.0498], ["O", 0.9474, 0.9463, 0.0437], ["Al", 0.9437, 0.0106, 0.1785], ["Al", 0.155, 0.7456, 0.9342], ["Al", 0.079, 0.8381, 0.3779], ["Al", 0.832, 0.7838, 0.4833], ["O", 0.512, 0.6263, 0.6103], ["Al", 0.6508, 0.5653, 0.5788], ["O", 0.9616, 0.5285, 0.452], ["O", 0.7666, 0.2043, 0.5055], ["O", 0.6886, 0.3056, 0.0795], ["O", 0.3781, 0.3324, 0.5928], ["O", 0.1787, 0.2508, 0.0102], ["O", 0.6376, 0.7608, 0.1462], ["O", 0.5365, 0.8548, 0.5682], ["Al", 0.2979, 0.5031, 0.8907], ["O", 0.4833, 0.901, 0.3195], ["Al", 0.8662, 0.0006, 0.6686], ["Al", 0.7182, 0.3563, 0.7318], ["Al", 0.4199, 0.7469, 0.5717], ["O", 0.8492, 0.9393, 0.5232], ["O", 0.3019, 0.0623, 0.2627], ["O", 0.3399, 0.7689, 0.4395], ["O", 0.998, 0.5434, 0.7059], ["O", 0.9786, 0.5615, 0.2056], ["O", 0.6188, 0.604, 0.9385], ["Al", 0.645, 0.1228, 0.581], ["O", 0.2571, 0.1337, 0.5446], ["O", 0.2444, 0.2714, 0.2297], ["O", 0.0515, 0.3189, 0.6104], ["O", 0.2377, 0.0018, 0.7906], ["O", 0.1833, 0.6252, 0.5771], ["O", 0.4249, 0.49, 0.7991], ["Al", 0.9239, 0.2492, 0.5663], ["O", 0.2135, 0.6245, 0.8559], ["O", 0.0837, 0.7025, 0.0648], ["O", 0.6286, 0.0586, 0.155], ["Al", 0.5042, 0.1371, 0.7926], ["Al", 0.5459, 0.5975, 0.7867], ["O", 0.5283, 0.4539, 0.2031], ["O", 0.9098, 0.9437, 0.8068], ["Al", 0.3567, 0.3534, 0.7407], ["O", 0.4751, 0.6514, 0.2918], ["O", 0.4471, 0.6848, 0.0646], ["N", 0.8341, 0.1483, 0.9392], ["O", 0.696, 0.9984, 0.6791], ["Si", 0.7428, 0.7331, 0.2423], ["Al", 0.0789, 0.9628, 0.781], ["Al", 0.0773, 0.6284, 0.4713], ["O", 0.9144, 0.3178, 0.0831], ["Al", 0.5834, 0.8937, 0.7178], ["Al", 0.3104, 0.6761, 0.3144], ["Al", 0.5972, 0.8967, 0.4242], ["Al", 0.3416, 0.8928, 0.804], ["O", 0.1415, 0.6951, 0.3318], ["N", 0.6782, 0.5147, 0.7332], ["O", 0.8657, 0.6002, 0.9634], ["Al", 0.3266, 0.9172, 0.3456], ["Al", 0.127, 0.5908, 0.1747], ["O", 0.8631, 0.7676, 0.1749], ["O", 0.5582, 0.1193, 0.9376], ["Al", 0.7499, 0.5377, 0.8909], ["O", 0.2522, 0.046, 0.0358], ["N", 0.72, 0.8095, 0.371], ["O", 0.6272, 0.232, 0.7169], ["O", 0.9975, 0.1399, 0.4631], ["O", 0.4695, 0.9773, 0.7799], ["Al", 0.8383, 0.9841, 0.9433], ["Al", 0.4224, 0.5516, 0.1371], ["O", 0.1012, 0.8025, 0.7966], ["O", 0.8621, 0.3537, 0.3303], ["O", 0.4481, 0.2257, 0.1625], ["Al", 0.5952, 0.5434, 0.3126], ["O", 0.9871, 0.7585, 0.4789], ["O", 0.8235, 0.3844, 0.6055], ["Al", 0.5728, 0.7555, 0.9846], ["Al", 0.9143, 0.2394, 0.2283], ["Si", 0.3798, 0.2009, 0.5388], ["O", 0.7756, 0.3757, 0.8833], ["N", 0.2756, 0.5439, 0.2221], ["O", 0.4156, 0.2201, 0.3979], ["O", 0.6939, 0.9251, 0.9606], ["O", 0.6404, 0.2604, 0.3097], ["O", 0.2189, 0.4051, 0.7931]]}, "run_times": ["r²SCAN and HSE06 on the channel's crystal in our DFT code (8 atoms): 8 s on 16 vCPUs (Intel Xeon).", "melt and quench of the insulator on the channel with PET-MAD, 10 runs (296 atoms): 666 to 1,850 s each on 16 vCPUs (AMD EPYC, Intel Xeon).", "r²SCAN relaxation of the stack in our DFT code, 10 runs (392 atoms): 153 to 398 s each on 16 vCPUs (AMD EPYC, Intel Xeon).", "melt, quench and vibrations of the glass with PET-MAD, on its energy's gradient, 6 runs (124 atoms): 4,010 to 4,184 s each on 4 vCPUs (AMD EPYC).", "r²SCAN relaxation of the glass in our DFT code, 6 runs (124 atoms): 104 to 525 s each on 16 vCPUs (AMD EPYC, Intel Xeon).", "levels of the glass in our DFT code, once with HSE06 and twice with dielectric-dependent PBE0, 6 runs (124 atoms): 136 to 225 s each on 16 vCPUs (AMD EPYC, Intel Xeon)."]}